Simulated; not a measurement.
{"formula": "VAl3", "space_group": "I4/mmm", "property": "relaxed structure and formation energy", "method": {"name": "r²SCAN", "program": "dft", "known_error": "On alloys and other crystals with few anions or none in our tests, it missed measured formation enthalpies by 0.05 eV per atom and volumes by 1.5% on average. Its competing phases and elements may have used any of our builds. Put on one zero, their energies agreed within 0.13 meV per atom in nine of ten, but about one magnetic run in fifty ended in another state."}, "notes": ["A learned potential took the relaxation's first steps, and DFT finished it. No distortion of lower symmetry was looked for, except any that an order of spins or orbitals brings, so the crystal may be unstable against one.", "In our tests the cohesive energies of 22 transition metals missed by 0.4 eV per atom on average, and a compound carries its elements' errors in proportion.", "The states at the Fermi level are averaged over about 0.1 eV.", "A label such as Al1 counts that element's sites, in the structure's order.", "A crystal with this formula and space group has been made, but this one began from another, predicted structure, and needn't have the same arrangement of atoms.", "The formation energy is relative to bcc V and fcc Al."], "structure": {"cell": {"a": 3.788, "c": 16.153}, "sites": [["V", "4e", 0, 0, 0.123], ["Al", "4c", 0, 0.5, 0], ["Al", "4d", 0, 0.5, 0.25], ["Al", "4e", 0, 0, 0.3766]], "relaxed_in": "r²SCAN", "before_relaxation": {"source": "a calculated one from the Alexandria database", "space_group": "I4/mmm", "cell": {"a": 3.805, "c": 16.343}, "sites": [["V", "4e", 0, 0, 0.1236], ["Al", "4c", 0, 0.5, 0], ["Al", "4d", 0, 0.5, 0.25], ["Al", "4e", 0, 0, 0.3769]]}}, "values": {"formation_energy_eV_per_atom": -0.26, "energy_above_hull_meV_per_atom": 77, "cohesive_energy_eV_per_atom": 4.12, "band_gap_eV": 0.0, "states_at_fermi_level_per_eV_per_atom": 0.49, "unenhanced_sommerfeld_coefficient_mJ_per_K2_per_mol_of_atoms": 1.15, "density_g_per_cm3": 3.78, "volume_Å3_per_atom": 14.49, "magnetic_order": "none", "list_of_orders": [{"order": "parallel spins (0.2 μB on V)", "energy_meV_per_magnetic_atom": -1.7}, {"order": "no moments", "energy_meV_per_magnetic_atom": 0}], "dimensions_of_bonding": 3, "is_polar": false, "nearest_neighbours_Å": {"Al–Al": 2.68, "V–Al": 2.68}, "neighbours": {"V": "12 Al (4 at 2.68, 4 at 2.75 and 4 at 2.79 Å) [cuboctahedron]", "Al1": "8 Al (4 at 2.68 and 4 at 2.75 Å) and 4 V at 2.75 Å [cuboctahedron]", "Al2": "8 Al (4 at 2.68 and 4 at 2.79 Å) and 4 V at 2.79 Å [cuboctahedron]", "Al3": "4 V at 2.68 Å and 8 Al (4 at 2.75 and 4 at 2.79 Å) [cuboctahedron]"}, "shortest_distances_of_other_pairs_Å": {"V–V": 3.79}, "lowest_mixture_of_other_formulas": [{"formula": "V2Al5", "space_group": "P4/mbm", "share_of_atoms": 0.74, "formation_energy_eV_per_atom": -0.254, "structure_is_by_analogy": true}, {"formula": "V4Al23", "space_group": "P6_3/mmc", "share_of_atoms": 0.26, "formation_energy_eV_per_atom": -0.178, "structure_is_from": "the Materials Project"}], "energy_above_that_mixture_meV_per_atom": -25}, "measured": ["Measured on Al3V (ξ, I4/mmm): formation enthalpy -110 kJ/mol.", "Measured on Al3V (ξ, I4/mmm): formation enthalpy -110 kJ/mol, or -0.286 eV/atom."], "notes_on_the_results": {"notes": ["The hull is built from a list of measured and predicted phases of these elements, in the same method. Most of those were relaxed by a learned potential and then loosely by DFT, which in a few left the potential's cell as it was. Where a further search of such a phase's structure and magnetic order ended lower and lowers the hull, that result counts.", "The crystal lies 77 meV per atom above another structure of this formula, one from the Materials Project in space group I4/mmm too but with its atoms arranged differently. That structure has a formation energy of −0.336 eV per atom and 14.4 Å³ per atom, and is listed with 4 atoms in its primitive cell. On its own mesh of k-points, that structure's gap is zero in r²SCAN.", "This is the lowest state found from ten collinear starts. The list's distances and energies, per V, are from rougher runs with fewer k-points, on the structure relaxed from parallel spins. With the two compared states relaxed and with the full k-points, the lowest of them no longer lies lower."]}, "run_times": {"relaxation_and_ground_state": ["The learned potential PET-OMat, first guess at the structure, which DFT may not use (8 atoms): 14 s on 4 vCPUs (Intel Xeon).", "r²SCAN single point, 17 runs: from 4 s (8 atoms, 243 k-points, light settings) to 27 s (8 atoms, 243 k-points, spin-polarised, light settings) on 4 vCPUs (Intel Xeon), summing to 3.4 min.", "r²SCAN single point, 6 runs (16 atoms, spin-polarised): from 7 s (200 k-points, light settings) to 20 s (288 k-points, light settings) on 16 vCPUs (Intel Xeon), summing to 71 s.", "r²SCAN relaxation (8 atoms, 400 k-points, 6 steps): 9 s on 4 vCPUs (Intel Xeon).", "r²SCAN single point with band energies (8 atoms, 512 k-points, bands at 172 k-points): 12 s on 4 vCPUs (Intel Xeon).", "Together these used 35 vCPU-minutes."]}}